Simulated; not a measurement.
{"formula": "K3VO2(SO4)2", "space_group": "P2_1", "property": "electric field gradients and quadrupole couplings", "method": {"name": "r²SCAN", "program": "dft", "known_error": "In our tests on 74 crystals, 83 quadrupole couplings of various elements lay typically 10% from the measured ones, and within 25% four times in five, though small ones can be far off."}, "notes": ["The gradients are for atoms at rest. Vzz is the tensor's principal value of largest size. A coupling is the size of eQVzz/h, for the isotope's tabulated quadrupole moment Q (Stone, IAEA, INDC(NDS)-0833, 2021). A site's number counts its element's sites in the structure's order.", "The remaining notes are on the crystal's structure and ground state.", "In a chromate or an alkali metal's vanadate, the gap in r²SCAN can be too wide, as four were by 15 to 23% in our tests."], "caution": "Some of these results are doubtful; see the notes after them.", "values": {"sites": {"K1": {"Vzz_1e21_V_per_m2": 1.33, "asymmetry": 0.04, "isotope": "39K", "quadrupole_coupling_size_MHz": 1.95, "highest_NQR_line_MHz": 0.973}, "K2": {"Vzz_1e21_V_per_m2": -0.94, "asymmetry": 0.49, "isotope": "39K", "quadrupole_coupling_size_MHz": 1.37, "highest_NQR_line_MHz": 0.71}, "K3": {"Vzz_1e21_V_per_m2": -1.4, "asymmetry": 0.92, "isotope": "39K", "quadrupole_coupling_size_MHz": 2.05, "highest_NQR_line_MHz": 1.16}, "V": {"Vzz_1e21_V_per_m2": -6.56, "asymmetry": 0.23, "Vzz_axis": "at 48° to its shortest bond (to O)", "isotope": "51V", "quadrupole_coupling_size_MHz": 8.25, "highest_NQR_line_MHz": 1.76}, "S1": {"Vzz_1e21_V_per_m2": 3.9, "asymmetry": 0.62, "isotope": "33S", "quadrupole_coupling_size_MHz": 6.54, "highest_NQR_line_MHz": 3.48}, "S2": {"Vzz_1e21_V_per_m2": 4.45, "asymmetry": 0.34, "isotope": "33S", "quadrupole_coupling_size_MHz": 7.46, "highest_NQR_line_MHz": 3.8}, "O1": {"Vzz_1e21_V_per_m2": 12.6, "asymmetry": 0.37, "isotope": "17O", "quadrupole_coupling_size_MHz": 7.79, "highest_NQR_line_MHz": 2.28}, "O2": {"Vzz_1e21_V_per_m2": 4.31, "asymmetry": 0.91, "isotope": "17O", "quadrupole_coupling_size_MHz": 2.67, "highest_NQR_line_MHz": 0.716}, "O3": {"Vzz_1e21_V_per_m2": 12.4, "asymmetry": 0.16, "isotope": "17O", "quadrupole_coupling_size_MHz": 7.7, "highest_NQR_line_MHz": 2.3}, "O4": {"Vzz_1e21_V_per_m2": 12.7, "asymmetry": 0.15, "isotope": "17O", "quadrupole_coupling_size_MHz": 7.84, "highest_NQR_line_MHz": 2.34}, "O5": {"Vzz_1e21_V_per_m2": 12.4, "asymmetry": 0.54, "isotope": "17O", "quadrupole_coupling_size_MHz": 7.66, "highest_NQR_line_MHz": 2.19}, "O6": {"Vzz_1e21_V_per_m2": 12.7, "asymmetry": 0.51, "isotope": "17O", "quadrupole_coupling_size_MHz": 7.85, "highest_NQR_line_MHz": 2.25}, "O7": {"Vzz_1e21_V_per_m2": 12.6, "asymmetry": 0.1, "isotope": "17O", "quadrupole_coupling_size_MHz": 7.81, "highest_NQR_line_MHz": 2.34}, "O8": {"Vzz_1e21_V_per_m2": 12.7, "asymmetry": 0.21, "isotope": "17O", "quadrupole_coupling_size_MHz": 7.86, "highest_NQR_line_MHz": 2.34}, "O9": {"Vzz_1e21_V_per_m2": 4.81, "asymmetry": 0.64, "isotope": "17O", "quadrupole_coupling_size_MHz": 2.98, "highest_NQR_line_MHz": 0.836}, "O10": {"Vzz_1e21_V_per_m2": 12.8, "asymmetry": 0.33, "isotope": "17O", "quadrupole_coupling_size_MHz": 7.92, "highest_NQR_line_MHz": 2.33}}}, "structure": {"cell": {"a": 7.369, "b": 7.23, "c": 10.007, "beta": 104.27}, "sites": [["K", "2a", 0.0128, 0, 0.2333], ["K", "2a", 0.2856, 0.5651, 0.4508], ["K", "2a", 0.4157, 0.2628, 0.0901], ["V", "2a", 0.2497, -0.0112, 0.6462], ["S", "2a", 0.0525, 0.9662, 0.8452], ["S", "2a", 0.4642, 0.2995, 0.7537], ["O", "2a", 0.0572, 0.1334, 0.7586], ["O", "2a", 0.0788, 0.9517, 0.5121], ["O", "2a", 0.1198, 0.0033, 0.9912], ["O", "2a", 0.1294, 0.3751, 0.1923], ["O", "2a", 0.1938, 0.8403, 0.7964], ["O", "2a", 0.3268, 0.2379, 0.6162], ["O", "2a", 0.3611, 0.8499, 0.2794], ["O", "2a", 0.3783, 0.4535, 0.81], ["O", "2a", 0.4224, 0.8598, 0.6267], ["O", "2a", 0.4768, 0.1321, 0.8406]], "relaxed_in": "r²SCAN", "starting_structure": "a calculated one from the Materials Project"}, "ground_state": {"method": "r²SCAN", "program": "dft", "energy_above_hull_meV_per_atom": 7, "magnetic_order": "none"}, "notes_on_the_results": {"notes": ["By Löwdin's projections, V's d orbitals hold 3.29 electrons, and dxy + dx²−y² − (dxz + dyz)/2 − dz² is −0.22, with z along the axis of Vzz. These counts move charge from anions to cations, so they compare only between sites with like neighbours, and to about 0.03 electron. A positive imbalance makes Vzz more positive, but uneven p orbitals, which aren't counted, often outweigh it.", "Where the asymmetry is near 1, Vzz's sign and axis say little."]}, "run_times": {"this_property": ["r²SCAN single point with electric field gradients (32 atoms, 72 k-points): 24 s on 16 vCPUs (AMD EPYC).", "r²SCAN single point (32 atoms, 72 k-points): 30 s on 16 vCPUs (AMD EPYC).", "Together these used 14 vCPU-minutes."]}}